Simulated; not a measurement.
{"formula": "NaS2", "space_group": "I-42d", "property": "point defect", "of": {"defect": "Br on S's site", "site": ["S", "16e", 0.0325, 0.2531, 0.2968]}, "method": {"name": "HSE06 supercell at one k-point, with the atoms held where r²SCAN left them after a search in PBEsol, and corrected for its size", "program": "VASP 6.6.1, with our DFT code for the band gap and the permittivities, and pydefect 0.10.1 for the correction", "known_error": "Twenty donors' levels were 0.13 eV from measured ones on average, but the eight deeper than 0.1 eV were 0.3 off and the worst 1.2; it binds localised holes less deeply than our study in r²SCAN, by up to 2 eV in the widest gaps."}, "notes": ["Charges from +1 to −1 were calculated, in a supercell of 48 atoms whose images lie 9.6 Å apart. There, at one mean-value k-point, away from Γ, VASP relaxed twelve defect structures with PBEsol, and then, with r²SCAN, the best at each charge that the defect held. A relaxation stops, often at its first step in the second functional, once it is predicted to gain under 4 meV more in the first or 8 meV in the second, and that gain is counted. One that runs out of steps may have up to 50 meV left. The size correction (after Kumagai and Oba) uses a static permittivity of 8.0 to 8.7 by axis. Of two sites it is on the one that is lowest at a charge of +1, by 0.41 eV in PBEsol. Its other charges were started only there, and on another site its levels may differ.", "Only the nearest neighbours are listed, so longer bonds may be left out.", "The remaining notes are on the crystal's structure and ground state.", "The gap in r²SCAN is typically 20 to 30% too narrow, by our tests."], "caution": "Some of these results are doubtful; see the notes after them.", "values": {"host_band_gap_eV": 3.09, "stable_charges": [1, 0, -1], "transition_levels": [{"charges": "+1/0", "above_valence_band_eV": 0.35, "below_conduction_band_eV": 2.74}, {"charges": "0/-1", "above_valence_band_eV": 1.37, "below_conduction_band_eV": 1.72}]}, "structure": {"cell": {"a": 9.622, "c": 11.714}, "sites": [["Na", "8c", 0, 0, 0.1747], ["Na", "8d", 0.2708, 0.25, 0.125], ["S", "16e", 0.0325, 0.2531, 0.2968], ["S", "16e", 0.1171, 0.6468, 0.6483]], "relaxed_in": "r²SCAN", "starting_structure": "a measured one from the Crystallography Open Database"}, "ground_state": {"method": "r²SCAN", "program": "our DFT code", "energy_above_hull_meV_per_atom": 0, "magnetic_order": "none"}, "notes_on_the_results": {"notes": ["VASP then ran HSE06 on four of the defect's structures and on the perfect cell, with the atoms held. Those are the states that were stable in r²SCAN or might become so, and the hybrid hasn't tested any other charge. The valence-band top is the perfect cell's highest level, moved by r²SCAN's step from its k-point to the true top, and the gap of 3.1 eV is HSE06's by our DFT code.", "As the Fermi level rises through the gap, the defect's charge goes from +1 to 0, then −1. (+1/0) lies 0.35 eV above the valence-band top and 2.74 eV below the conduction-band bottom. (0/−1) lies 1.37 eV above the valence-band top and 1.72 eV below the conduction-band bottom.", "Counting from the valence-band top, the study from r²SCAN's energies, in the same gap, has (+1/0) unsettled at 0.10 eV; (0/−1) at 1.69 eV. That study's energy at a charge of 0 isn't plain r²SCAN's, whose self-interaction tends to spread a carrier. The trapped hole's energy is taken from its orbital, as calculated in the same structure without that carrier.", "At a charge of +1, it has 1 S at 2.55 Å and 2 Na at 2.88 to 2.95 Å, where S had 1 S at 2.08 Å and 2 Na at 2.83 to 2.88 Å, and lies 0.3 Å off the site. At a charge of 0, with one unpaired electron and 77% of the atoms' spin on two S, it has 5 Na at 2.83 to 3.12 Å and 2 S at 3.39 to 3.45 Å, where S had 2 S at 2.08 to 3.56 Å and 4 Na at 2.83 to 3.05 Å, and lies 0.3 Å off the site, and one S atom has moved 1.1 Å away from the defect's site. At a charge of −1, it has 5 Na at 2.79 to 3.10 Å, where S had 1 S at 2.08 Å and 4 Na at 2.83 to 3.05 Å (of which 1 S is now 3.54 Å away), and lies 0.4 Å off the site, and one S atom has moved 1.2 Å away from the defect's site.", "With self-interaction taken out, the study in r²SCAN traps a hole 1.69 eV from the valence-band top, at a charge of 0. Methods can differ by half an eV or more on such a carrier, even on one structure.", "In the study in r²SCAN, the last hole at a charge of +1 is bound hardly more deeply, if at all, than one that traps itself in the perfect crystal, which gains 0.40 eV with its self-interaction avoided. So it may belong or pass to the host, and that charge may not be stable. HSE06 often makes so wide a gap too narrow, by a few tenths of an eV or, in the widest, by over 2 eV, so levels may lie further from one edge or both than is given, and one just inside the true gap may be missed."]}, "run_times": {"this_property": ["Our DFT code, r²SCAN single point (24 atoms, 16 k-points): 11 s on 4 vCPUs (Intel Xeon).", "Our DFT code, HSE06 single point with band energies (24 atoms, 16 k-points, bands at 5 k-points): 3.3 min on 16 vCPUs (Intel Xeon).", "Our DFT code, r²SCAN single point with band energies (24 atoms, 45 k-points, bands at 4 k-points): 13 s on 4 vCPUs (Intel Xeon).", "Our DFT code, r²SCAN DFPT Γ-point phonons, permittivity and Born charges with their ground state (24 atoms, 3×3×3 k-mesh, further k-points of its own for the field's response): 56 s on 16 vCPUs (Intel Xeon).", "pydefect, finite-size charge corrections, 26 runs: 2 to 3 s each on 4 vCPUs (Intel Xeon), summing to 56 s.", "Its runs, timed or not, include those on the perfect crystal, and the semilocal search for the defect's structures."]}}